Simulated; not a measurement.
{"material": "amorphous Al₃₈Hf₃₂Sc₁₆Ta₁₄ oxide", "nominal_atomic_percent": {"Al": 13.57, "Hf": 11.43, "O": 64.29, "Sc": 5.71, "Ta": 5.0}, "how_its_cells_were_made": "The learned potential PET-MAD-S 1.6 cooled 6 melts of about 99 atoms (starting temperature 3800 to 4400 K) at 84 to 96 K/ps, with its pressure corrected to DFT's, to 45% of their starting temperature, and then to 300 K in a few ps. VASP, in r²SCAN+rVV10 without spin, then relaxed each glass's atoms and volume at 0 K. Springs kept the hot anions from pairing. So fast a quench leaves more disorder than a real glass has, and the composition may really crystallise or unmix.", "cells": 5, "density": {"method": "The volume that VASP's r²SCAN+rVV10 gave after the learned potential's quench.", "known_error": "It was 4% from the measured density (root mean square) in 45 oxide glasses and dense films.", "g_per_cm3": 6.45}, "thermal_conductivity": {"method": "Calculated by the harmonic theory of Allen and Feldman, in r²SCAN+rVV10 without spin, by our plane-wave PAW DFT code. That relaxed each cell's atoms again at its volume, to 0.003 eV/Å, and found its force constants by perturbation theory, at 500 eV and Γ. They were interpolated to 4×4×4 wavevectors, with the long-ranged forces of the Born charges. A mode's diffusivity sums its couplings to the others by the heat flux, and we gave that sum's delta function a Gaussian's standard deviation of 1.3 meV, which is four spacings of the lower half of the modes. The modes have Bose–Einstein statistics, and the structure is frozen at every temperature. Anharmonicity, the long free paths of sound waves, any electrons' heat and a film's interfaces are left out.", "known_error": "It usually reads low, and it failed its check on films. For about 55 bulk oxide glasses at room temperature, it gave a median 0.8 of the measured value, and 0.65 to 1.1 for eight in ten. About a quarter of those were measured as diffusivities, which we multiplied by our own heat capacities. For 19 oxide and nitride films the median was 0.8 too, but that range was 0.5 to 1.6, and it predicted the changes between one laboratory's films no better than assuming none. In–Zn and In–Ga–Zn oxides read 0.45 to 0.75, and no oxide of Hf or Zr could be checked. Other temperatures are nearly unchecked, and the cold values can be much lower still, as Si₃N₄'s was at 100 K.", "numerical_tests": "In tests on three to fourteen oxide cells each, other k-points, a higher cutoff or HSE06 moved the value at 300 K by under 2%. Twice the atoms moved Al₂O₃'s by 2%, and SiO₂'s by −1 ± 8%. VASP's force constants, with our own sum, agreed within 3% in two cells.", "cautions": ["Some of these results are doubtful; see the notes after them."], "at_300_k_w_per_m_k": 0.905, "its_standard_error_over_the_cells": 0.03, "by_cell_at_300_k_w_per_m_k": {"1": 0.92, "2": 0.836, "3": 0.945, "4": 0.969, "5": 0.855}, "thermal_diffusivity_at_300_k_mm2_per_s": 0.363, "by_temperature_w_per_m_k": {"100 K": 0.398, "150 K": 0.58, "200 K": 0.722, "250 K": 0.827, "300 K": 0.905, "400 K": 1.0, "500 K": 1.06, "600 K": 1.1}, "notes_on_the_results": {"cautions": ["In cells 2 and 5, some interpolated modes away from Γ are imaginary, and are left out."]}}, "minimum_thermal_conductivity": {"method": "Cahill and Pohl's formula, for comparison, with the speeds of sound from Voigt's averages of VASP's r²SCAN+rVV10 elastic constants. For those a learned potential proposed how the ions follow a strain.", "known_error": "For about 75 oxides and nitrides, the value at 300 K was a median 1.0 times the measured one, and 0.7 to 1.6 for eight in ten. Such cells' Young's moduli average about a fifth under the measured ones, so the speeds are probably a tenth low.", "longitudinal_and_transverse_speeds_km_per_s": [5.24, 2.78], "at_300_k_w_per_m_k": 1.0, "at_high_temperature_w_per_m_k": 1.2}, "thermodynamics": {"method": "Our harmonic sums over the same r²SCAN+rVV10 modes of our DFT code, at constant volume.", "known_error": "They weren't checked against measurements. They leave out anharmonicity, expansion, the glass transition and the configurational entropy.", "heat_capacity_j_per_g_k": {"100 K": 0.143, "150 K": 0.225, "200 K": 0.293, "250 K": 0.346, "300 K": 0.386, "400 K": 0.439, "500 K": 0.47, "600 K": 0.49}, "vibrational_entropy_at_300_k_j_per_k_and_mole_of_atoms": 17.5, "zero_point_energy_mev_per_atom": 76.6}, "vibrations": {"method": "Our sums over the same harmonic r²SCAN+rVV10 modes and Allen–Feldman diffusivities of our DFT code, with the cells pooled. A participation ratio is 1 where all atoms share a mode's energy equally.", "known_error": "They weren't checked against measurements. In four cells of various glasses, VASP's wavenumbers agreed within about 5 cm⁻¹ (root mean square). So small a cell describes the lowest band poorly, and overstates a localised mode's participation ratio.", "columns": ["per cent of the modes", "their mean diffusivity in mm²/s", "per cent of the conductivity at 300 K", "their mean participation ratio at Γ", "per cent of the infrared intensity at Γ, by the Born charges of every cell"], "by_wavenumber_per_cm": {"0 to 50": [1.3, 0.998, 5.0, 0.15, 0.1], "50 to 100": [5.9, 0.518, 11.6, 0.19, 0.6], "100 to 150": [7.6, 0.412, 11.7, 0.23, 1.2], "150 to 200": [7.5, 0.36, 9.8, 0.34, 2.3], "200 to 250": [7.5, 0.364, 9.6, 0.41, 4.7], "250 to 300": [7.6, 0.366, 9.3, 0.4, 7.5], "300 to 350": [7.3, 0.358, 8.2, 0.42, 9.0], "350 to 400": [7.0, 0.345, 7.1, 0.42, 9.5], "400 to 450": [7.1, 0.325, 6.4, 0.39, 9.1], "450 to 500": [6.6, 0.298, 5.0, 0.37, 8.0], "500 to 550": [6.0, 0.29, 4.1, 0.34, 11.2], "550 to 600": [5.7, 0.277, 3.4, 0.32, 8.2], "600 to 650": [5.0, 0.286, 2.7, 0.3, 7.5], "650 to 700": [3.9, 0.292, 2.0, 0.29, 6.1], "700 to 750": [4.1, 0.283, 1.8, 0.26, 5.4], "750 to 800": [3.5, 0.255, 1.2, 0.23, 3.1], "800 to 850": [2.8, 0.234, 0.8, 0.18, 2.3], "850 to 900": [2.1, 0.15, 0.3, 0.1, 2.3], "900 to 950": [1.3, 0.088, 0.1, 0.04, 1.3], "950 to 1000": [0.4, 0.06, 0.0, 0.03, 0.5], "1000 to 1050": [0.1, 0.049, 0.0, null, 0.0]}}, "dielectric_response": {"method": "Perturbation theory in r²SCAN+rVV10 by our DFT code, on a shifted 2×2×2 mesh, with the ions' part from the harmonic modes at Γ. One soft mode can dominate that part in a cell, so these are medians over every cell.", "known_error": "These weren't themselves checked against measurements. In 356 oxide cells both constants were a median 2% above those of a method in VASP, whose static constant erred by about 25% against measured oxides. That one was 1.6 to 1.8 times too high for five of nine films with much La or Zr, and only 0.4 to 0.6 of the four highest measured constants, those of Nb₂O₅, SrTa₂O₆, LaLuO₃ and a bismuth borate.", "electronic_dielectric_constant": 3.86, "static_dielectric_constant": 15.7, "mean_born_charges_e": {"Al": 3.01, "Hf": 4.85, "O": -2.27, "Sc": 3.83, "Ta": 5.57}}, "notes_on_the_results": {"remarks": ["One melt gave no relaxation. The relaxation stalled."]}, "run_times": ["r²SCAN+rVV10 relaxation, perturbation theory with a field and Allen–Feldman sums in our DFT code, 5 runs (98 to 101 atoms): 543 to 638 s each on 16 vCPUs (AMD EPYC)."]}